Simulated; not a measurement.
{"formula": "TiO2", "space_group": "Pbca", "property": "point defect", "of": {"defect": "N on O's site", "site": ["O", "8c", 0.1829, 0.5103, 0.3511]}, "method": {"name": "r²SCAN supercell at one k-point, searched from several starting structures in PBEsol, relaxed in VASP, given its energies by single points in our DFT code, corrected for its size, and set against HSE06's band edges", "program": "VASP 6.6.1 for the supercells' structures, with our DFT code for their energies, our DFT code for the band edges and the permittivity, and pydefect 0.10.1 for the correction", "known_error": "Twenty-four acceptors' levels were 0.26 eV from measured ones on average, and mostly too deep; formation energies were 0.5 eV off for Schottky and Frenkel pairs, nearly all in halides, and a like calculation of neutral oxygen vacancies was 0.8 eV off. All those tests but the oxygen vacancies' had VASP's energies for the supercells, and not our DFT code's. The cells weren't relaxed again in our DFT code, which would usually change the energies only slightly. A capture's relaxation and emission peak are more sensitive to that."}, "notes": ["No charge more positive than +3 was calculated, though it may reach one, so a level may be missing, and the formation energy too high. Only the nearest neighbours are listed, so longer bonds may be left out. In such a compound of Ti, HSE06's gap may be too wide as well as too narrow, and the levels' depths err with it. The edges' error also passes into the formation energies of charged states, and of those with a shallow or localised carrier.", "The remaining notes are on the crystal's structure and ground state.", "The gap in r²SCAN is typically 20 to 30% too narrow, by our tests."], "caution": "Some of these results are doubtful; see the notes after them.", "values": {"host_band_gap_eV": 3.87, "stable_charges": null, "transition_levels": [{"charges": "+3/-1", "above_valence_band_eV": null, "below_conduction_band_eV": null}], "formation_energy_with_fermi_level_at_valence_band_top_eV": {"+3": null, "+2": null, "+1": null, "0": 2.56, "-1": 4.13}, "formation_energy_with_fermi_level_in_mid_gap_eV": 2.2, "growth_for_these_energies": {"favours_the_defect": "most", "chemical_potentials_from_elements_at_0_K_eV": {"N": -1.03, "O": -3.56}, "in_equilibrium_with": ["N₂ gas at 1000 K and 1 bar", "solid TiN from the Materials Project"]}, "capture_of_a_carrier": {"charge_before": 0, "captures": "electron", "zero_phonon_line_eV": 2.3, "relaxation_energy_eV": 1.01, "mean_phonon_energy_meV": 66, "huang_rhys_factor": null, "classical_barrier_to_nonradiative_capture_eV": null, "emission_peak_if_radiative_eV": 1.29, "emission_width_at_300_K_eV": 0.66}}, "structure": {"cell": {"a": 5.135, "b": 9.189, "c": 5.454}, "sites": [["Ti", "8c", 0.1382, 0.129, 0.0944], ["O", "8c", 0.0353, 0.7302, 0.11], ["O", "8c", 0.1829, 0.5103, 0.3511]], "relaxed_in": "r²SCAN", "starting_structure": "a measured one from the Crystallography Open Database"}, "ground_state": {"method": "r²SCAN", "program": "our DFT code", "energy_above_hull_meV_per_atom": 0, "magnetic_order": "none"}, "notes_on_the_results": {"notes": ["Charges from +3 to −1 were calculated, in a supercell of 96 atoms whose images lie 10.7 Å apart. There, at one mean-value k-point, away from Γ, VASP relaxed 14 defect structures with PBEsol, and then, with r²SCAN, the best at each charge that the defect held. A relaxation stops, often at its first step in the second functional, once it is predicted to gain under 4 meV more in the first or 8 meV in the second, and that gain is counted. One that runs out of steps may have up to 50 meV left. The size correction (after Kumagai and Oba) uses a static permittivity of 51 to 78 by axis. Of two sites it is on the one that is lowest at a charge of −1, by 0.03 eV in PBEsol. Its other charges were started only there, and on another site its levels may differ.", "Aligned by the mean electrostatic potential, HSE06's valence-band top lies 0.63 eV below r²SCAN's, and its conduction-band bottom 0.51 eV above r²SCAN's, whose gap is 2.72 eV with the supercell's settings. Unless it is said below, a deep level stays put while those edges move, so its depth changes by that edge's shift.", "The formation energies and levels are from single points in our DFT code with r²SCAN, at the same k-point, on the structures that VASP relaxed: the perfect cell's and the defect's at charges of +3, +2, +1, 0 and −1, and also as the trapped hole distorts it. The elements' energies are our DFT code's too, as the chemical potentials are. The structures, the spins, the orbitals that decide which states count and the relaxation that follows a capture are VASP's. So are r²SCAN's own gap and band edges above.", "At a charge of −1, it has 3 Ti at 1.86 to 1.92 Å, where O had 3 Ti at 1.86 to 2.00 Å. At a charge of +3, it has 2 O at 1.47 Å and 1 Ti at 1.97 Å, where O had 3 Ti at 1.86 to 2.00 Å (of which 2 Ti are now 2.72 to 3.10 Å away), and lies 1.2 Å off the site.", "At a charge of +1 it or the atoms near it can rearrange, but the best such structure that was found didn't come out stable: it has 1 O at 1.45 Å and 3 Ti at 1.99 to 2.20 Å, where O had 3 Ti at 1.86 to 2.00 Å, and lies 0.6 Å off the site, and one O atom has moved 0.7 Å towards the defect's site.", "At a charge of 0 the defect can capture an electron from the conduction-band bottom, which frees 2.30 eV. The atoms then move, by 1.6 amu^½ Å in mass-weighted distance, and give 1.01 eV to phonons, so the emission peaks at 1.29 eV. Of that relaxation, 0.27 eV is the correction for the cell's size, mostly for the ions' polarisation beyond it. The motion and its forces are only those within the cell. By the forces that set off that motion, the phonons' mean energy is 66 meV. That makes the band 0.61 eV wide at half its height in the cold, and 0.66 eV at 300 K. The classical barrier to capture and the Huang–Rhys factor are too sensitive to the small forces that were left on the initial structure to be given. Any error in HSE06's gap passes into these energies. This capture is at the level (0/−1), 1.57 eV above the valence-band top and 2.30 eV below the conduction-band bottom. That isn't among the levels above, since the state at a charge of 0 didn't come out stable. In that state, with one unpaired electron and 65% of the atoms' spin on one N, it has 3 Ti at 1.96 to 2.07 Å, where O had 3 Ti at 1.86 to 2.00 Å. Stiff modes rule the phonons' mean energy, so a Huang–Rhys factor made from it would be a lower bound. In our tests in GaN, this method's emission peaks were 0.15 to 0.9 eV too low.", "N₂ and O₂ are taken as no richer than at 1000 K and 1 bar, and all else is at 0 K. With the Fermi level near enough to the valence-band top its energy is below zero, so it would form until it had pushed the Fermi level back.", "Another form of this crystal is 5 meV per atom lower, so this one may be unstable to a distortion that this supercell can't hold.", "With two or more holes, this defect may have a lower structure than the search found, since the atoms around it can then bond or move in more ways than were tried. So the values that this is likeliest to change aren't given, and the others are for the structures that were found."]}, "run_times": {"this_property": ["Our DFT code, r²SCAN single point, 8 runs: from 10 s (24 atoms, 36 k-points) to 73 s (96 atoms, 1 k-point, spin-polarised) on 4 vCPUs, summing to 5.0 min.", "Our DFT code, HSE06 single point with band energies (24 atoms, 54 k-points, bands at 1 k-point): 77 s on 16 vCPUs (AMD EPYC).", "Our DFT code, r²SCAN single point with band energies, 2 runs (24 atoms, 72 k-points): 15 s (bands at 4 k-points) and 37 s (bands at 14 k-points) on 4 vCPUs.", "Our DFT code, r²SCAN DFPT Γ-point phonons, permittivity and Born charges with their ground state (24 atoms, 72 k-points, further k-points of its own for the field's response): 79 s on 16 vCPUs (AMD EPYC).", "pydefect, finite-size charge corrections, 25 runs: 2 to 4 s each on 4 vCPUs (AMD EPYC), summing to 65 s.", "Its runs, timed or not, include those on the perfect crystal, and any on an element, but not those behind its hull of competing phases."]}}